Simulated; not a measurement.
{"formula": "NH4Ga(NH3)F4", "space_group": "C2/m", "property": "surface energy and band edges", "of": {"face": "(1 0 0)", "termination": "2 H, with H at 0.40 Å beneath it as cut"}, "method": {"name": "r²SCAN+rVV10 on a slab", "program": "dft"}, "notes": ["The cut isn't flat, but goes round some atoms.", "The cut breaks only long contacts, 16.7 H–F (1.87 to 1.89 Å) per nm², for the two new faces together.", "The slab is bare and stoichiometric. A learned potential (PET-OMat) chose its cut and starting positions, from which r²SCAN+rVV10 relaxed it, with its middle held.", "The remaining notes are on the crystal's structure and ground state.", "The gap in r²SCAN+rVV10 is typically 20 to 30% too narrow, by our tests."], "caution": "Some of these results are doubtful; see the notes after them.", "structure": {"cell": {"a": 10.139, "b": 6.488, "c": 7.386, "beta": 115.85}, "sites": [["Ga", "2a", 0, 0, 0], ["Ga", "2c", 0, 0, 0.5], ["N", "4i", 0.2115, 0, 0.0472], ["N", "4i", 0.376, 0, 0.6507], ["H", "4i", 0.2214, 0, 0.916], ["H", "4i", 0.4045, 0, 0.5351], ["H", "4i", 0.4636, 0, 0.7898], ["H", "8j", 0.1868, 0.3731, 0.3589], ["H", "8j", 0.2353, 0.3741, 0.8701], ["F", "4g", 0, 0.2862, 0], ["F", "4i", 0.0777, 0, 0.3018], ["F", "8j", 0.1355, 0.2061, 0.6455]], "relaxed_in": "r²SCAN+rVV10", "starting_structure": "a calculated one from the Materials Project", "slab": {"atoms": 84, "thickness_A": 13.7, "surface_cell": {"a": 6.49, "b": 7.39, "gamma": 90.0}}}, "values": {"surface_energy_J_per_m2": null, "ionisation_energy_eV": null, "electron_affinity_eV": null}, "ground_state": {"method": "r²SCAN+rVV10", "program": "dft", "energy_above_hull_meV_per_atom": 5, "magnetic_order": "none"}, "notes_on_the_results": {"notes": ["More than 3.5 Å below the face, neighbouring atoms move 0.5 Å against each other as the slab relaxes, so it may no longer be a piece of this crystal. So its figures are unreliable, and none is given as a value."], "on_the_method": {"known_error": "None applies, since it gives no value."}}, "run_times": {"this_property": ["The learned potential PET-OMat, first guess at the structure, which DFT may not use (28 atoms): 16 s on 4 vCPUs (AMD EPYC).", "The learned potential PET-OMat, screening and relaxations of candidate slabs, 4 runs: from 5.7 min (at most 128 atoms, 1 face) to 16 min (at most 128 atoms, 12 faces) on 16 vCPUs (AMD EPYC), summing to 40 min.", "r²SCAN+rVV10 relaxation in a fixed cell, 5 runs (cell with vacuum): from 20 s (56 atoms, 9 k-points, 7 steps) to 90 s (168 atoms, 6 k-points, 13 steps) on 16 vCPUs (AMD EPYC), summing to 3.5 min.", "r²SCAN+rVV10 single point, 9 runs: from 6 s (28 atoms, 64 k-points) to 49 s (168 atoms, 8 k-points, cell with vacuum) on 16 vCPUs (AMD EPYC), summing to 2.5 min.", "r²SCAN+rVV10 single point with band energies, 2 runs (cell with vacuum): 31 s (84 atoms, 12 k-points, bands at 20 k-points) and 82 s (168 atoms, 8 k-points, bands at 17 k-points) on 16 vCPUs (AMD EPYC).", "r²SCAN+rVV10 single point with band energies, 2 runs (28 atoms, bands at 1 k-point): 8 s (3×3×3 k-mesh) and 9 s (36 k-points) on 4 vCPUs (AMD EPYC).", "HSE06 single point with band energies (28 atoms, 3×3×3 k-mesh, bands at 1 k-point): 10 s on 16 vCPUs (AMD EPYC).", "HSE06 single point (56 atoms, 4 k-points, cell with vacuum): 23 s on 16 vCPUs (AMD EPYC).", "Together these used 13 vCPU-hours.", "These runs were for 3 cuts of its faces together."]}}